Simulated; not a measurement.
{"formula": "K2SeBr4", "space_group": "I4/mmm", "property": "refractive index and optical absorption", "method": {"name": "r²SCAN+rVV10 by independent particles, moved to HSE06's gap, without excitons, local fields, phonons or spin–orbit coupling", "program": "dft", "known_error": "In our tests on 54 crystals with direct gaps over 1.2 eV, it missed the refractive index measured below the gap by 3% on average, while Abbe numbers were about a quarter too high, and absorption near the edge was often only half the measured."}, "notes": ["Local fields, which are strong in a molecule or a molecular ion, would lower the index most along its bonds, and can halve the birefringence.", "The onsets share the error of HSE06's gap. In our tests on 150 semiconductors to which it gave 1 to 4 eV, HSE06 missed the measured gap by 0.3 eV on average, and was up to about 1 eV too narrow in ionic ones.", "Coordinates of k are in the reciprocal axes of the conventional cell.", "The remaining notes are on the crystal's structure and ground state.", "The gap of a halide in r²SCAN+rVV10 is typically 25 to 35% too narrow, by our tests."], "values": {"refractive_index_at_long_wavelengths": 2.02, "electronic_permittivity": 4.06, "refractive_index_at_589_nm": 2.13, "refractive_index_at_589_nm_by_polarisation": {"across c": 2.33, "along c": 1.66}, "birefringence_at_long_wavelengths": 0.546, "birefringence_at_589_nm": 0.675, "abbe_number": 11, "onset_of_direct_absorption_at_1_per_μm_eV": 3.55, "onset_above_band_gap_eV": 0.78, "onset_of_direct_absorption_at_10_per_μm_eV": 3.97, "direct_absorption_at_589_nm_per_μm": 0, "efficiency_of_an_ideal_solar_cell_0.5_μm_thick_by_direct_absorption_percent": 2.6}, "structure": {"cell": {"a": 7.454, "c": 8.391}, "sites": [["K", "4d", 0, 0.5, 0.25], ["Se", "2a", 0, 0, 0], ["Br", "8h", 0.2476, 0.2476, 0]], "relaxed_in": "r²SCAN+rVV10", "starting_structure": "a calculated one from the Alexandria database"}, "ground_state": {"method": "r²SCAN+rVV10", "program": "dft", "energy_above_hull_meV_per_atom": 33, "magnetic_order": "none"}, "notes_on_the_results": {"notes": ["Every transition is moved up by 0.82 eV, which makes the least direct gap 2.87 eV, as in HSE06. The band gap in HSE06 is 2.77 eV, and without phonons nothing is absorbed between the two.", "The transition across r²SCAN+rVV10's least direct gap, at a point near k = (0.51, 0, 0.01), is weak: its Kane energy 2|p|²/m is 0.03 eV, as a mean over polarisations (0.00 across c and 0.08 along c). The first transition at that point whose mean Kane energy is 1 eV or more lies 1.11 eV higher.", "Direct absorption that is under 1 per μm, but can still matter in a thick piece, begins at the least direct gap of 2.87 eV.", "Some polarisation reaches 1 per μm at 2.90 eV, and each has done so by 3.51 eV. But they don't all reach it at once until 4.70 eV. By axis, it is first reached at 3.51 eV across c and 2.90 eV along c.", "Up to 10 eV, the mean ε₂, smoothed by 0.1 eV, has peaks of 9.3 at 4.3 eV, 8.2 at 5.0 eV and 4.9 at 9.7 eV.", "Sunlight (AM1.5G) offers 3.3 mA/cm² above the band gap of 2.77 eV, of which a film 500 nm thick on a mirror, with no reflection at its front, absorbs 1.2 by direct transitions. With only the radiative loss of a perfect absorber with that gap, a film's efficiency would be 2.6%."]}, "run_times": {"this_property": ["HSE06 single point with band energies (7 atoms, 45 k-points, bands at 5 k-points): 8 s on 16 vCPUs (AMD EPYC).", "r²SCAN+rVV10 single point with independent-particle optics (7 atoms, 72 k-points, 36-point k-mesh for the optics, 72 bands, k·p interpolation between the k-points): 17 s on 4 vCPUs (AMD EPYC).", "r²SCAN+rVV10 single point with independent-particle optics (7 atoms, 72 k-points, 1 k-point for the optics, 15 empty bands): 10 s on 4 vCPUs (AMD EPYC).", "Together these used 3.9 vCPU-minutes."]}}